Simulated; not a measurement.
{"formula": "Ca2Ni4PtAs3", "space_group": "P-4m2", "property": "plasma frequency and Fermi velocity", "method": {"name": "r²SCAN", "program": "The DFT code and BoltzTraP2 26.3.1", "known_error": "In our tests on 28 metals, its plasma frequencies missed the measured ones by 13% in the median and were mostly too high, most of all in the magnets Fe and FeSn, at 1.7 and 2.6 times the measured."}, "notes": ["BoltzTraP2 interpolated the bands from 135 irreducible k-points. The sums over the Fermi surface are at 300 K, without spin–orbit coupling. The plasma frequency is Drude's, unscreened. All electrons are taken to have one mean free path λ, which isn't calculated. Correlations that make electrons heavier are left out."], "values": {"plasma_frequency_eV": 3.99, "rms_fermi_velocity_1e5_m_per_s": 3.77, "resistivity_times_mean_free_path_1e-16_ohm_m2": 12.0, "lowest_plasma_frequency_eV": 2.64, "highest_plasma_frequency_eV": 4.52, "resistivity_times_mean_free_path_along_best_axis_1e-16_ohm_m2": 9.53, "resistivity_times_mean_free_path_along_worst_axis_1e-16_ohm_m2": 25.0}, "structure": {"cell": {"a": 4.064, "c": 9.776}, "sites": [["Ca", "2g", 0, 0.5, 0.2499], ["Ni", "1a", 0, 0, 0], ["Ni", "1b", 0.5, 0.5, 0], ["Ni", "2g", 0, 0.5, 0.6387], ["Pt", "1c", 0.5, 0.5, 0.5], ["As", "1d", 0, 0, 0.5], ["As", "2g", 0, 0.5, 0.8727]], "relaxed_in": "r²SCAN", "starting_structure": "a calculated one from the Alexandria database"}, "ground_state": {"method": "r²SCAN", "program": "dft", "energy_above_hull_meV_per_atom": 83, "magnetic_order": "none"}, "notes_on_the_results": {"notes": ["The plasma frequency is 4.52 eV in the ab plane and 2.64 along c, with a root mean square of 3.99. On their own k-mesh, these sums have 0.69 states per eV and atom at the Fermi level.", "The resistivity times λ is 9.53 × 10⁻¹⁶ Ω m² in the ab plane and 25.0 along c, with a harmonic mean of 12.0."]}, "run_times": {"this_property": ["r²SCAN single point with band energies (10 atoms, 294 k-points, bands at 56 k-points): 41 s on 4 vCPUs (Intel Xeon).", "r²SCAN single point with band energies, 2 runs (10 atoms, 294 k-points): 10 s (bands at 135 k-points) and 21 s (bands at 320 k-points) on 16 vCPUs (AMD EPYC).", "BoltzTraP2, band interpolation and Boltzmann transport, 2 runs (10 atoms, 7 bands): 3 s (56 irreducible k-points) and 4 s (135 irreducible k-points) on 4 vCPUs (AMD EPYC).", "Together these used 11 vCPU-minutes."]}}